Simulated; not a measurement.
{"formula": "Ti2PdAu2", "space_group": "C2/m", "property": "orbital make-up of the electronic states", "method": {"name": "r²SCAN, with Löwdin's projections of the states", "program": "our DFT code", "known_error": "In our tests on 61 crystals, our DFT code and VASP agreed within 0.05 eV on a centre and 1 point on a share nine times in ten, but another choice of orbitals often changes a share by 10 to 60% of itself, and typically moves a centre by 0.1 eV, or by 0.3 for an early metal's d and 0.7 for a metal's p."}, "notes": ["Our DFT code projects the states on free atoms' orbitals, made orthogonal by Löwdin's method, and our own script averages over energy, so counts and shares are approximate.", "A shell's centre is the mean energy of the middle 80% of its filled states, over all its element's atoms, and its marks are the means around their 10% and 90% points. Its count includes its share of the bonds, so a formally empty shell has one too.", "Energies are from the Fermi level, and states are counted down to −12 eV, or −17 for Ti 3d. A shell may have gaps between its marks, so its centre is a mean and needn't be a level. Weight in a distant band can pull a mark far out, and the centre too.", "Densities of states are of both spins, and are converged to about 5%, except beside narrow peaks and in dips. Those at the Fermi level are averaged over about 0.1 eV, so beside a steep edge they take in its tail.", "The rest of the states lies in shells that aren't named, such as most elements' outer s, or in no orbital, as between the atoms. Most metals' empty p shells aren't projected on, so their neighbours' counts and shares take in part of that weight.", "These states are calculated without spin–orbit coupling, which would split Au 5d.", "The remaining notes are on the crystal's structure and ground state.", "r²SCAN can give a metal moments that are too large, or that the real one lacks, and can choose the wrong order."], "caution": "The crystal's structure or ground state is in some doubt; see the notes after the results.", "values": {"filled_shells": {"Ti 3d": {"electrons_per_atom": 2.8, "centre_eV": -2.06, "lower_mark_eV": -5.8, "upper_mark_eV": -0.3}, "Pd 4d": {"electrons_per_atom": 9.3, "centre_eV": -3.51, "lower_mark_eV": -5.7, "upper_mark_eV": -2.2}, "Au 5d": {"electrons_per_atom": 9.6, "centre_eV": -5.31, "lower_mark_eV": -6.5, "upper_mark_eV": -3.3}}, "states_at_the_fermi_level_per_eV_per_atom": 0.5, "mean_states_per_eV_per_atom_in_ranges_from_the_fermi_level": {"−1.5 to 0 eV": 0.62, "−0.3 to 0 eV": 0.49, "0 to 0.3 eV": 0.63, "0 to 1.5 eV": 1.21}, "shares_at_the_fermi_level_percent": {"Ti 3d": 72, "Au 5d": 5, "Pd 4d": 5, "the rest": 18}, "states_at_the_fermi_level_per_eV_per_atom_of_its_element": {"Ti 3d": 0.89, "Pd 4d": 0.12, "Au 5d": 0.061}}, "structure": {"cell": {"a": 9.189, "b": 3.219, "c": 11.225, "beta": 98.5}, "sites": [["Ti", "4i", 0.048, 0, 0.3479], ["Ti", "4i", 0.1444, 0, 0.0644], ["Pd", "4i", 0.2651, 0, 0.7461], ["Au", "4i", 0.3525, 0, 0.4492], ["Au", "4i", 0.4376, 0, 0.1483]], "relaxed_in": "r²SCAN", "starting_structure": "a calculated one from the Alexandria database"}, "ground_state": {"method": "r²SCAN", "program": "our DFT code", "energy_above_hull_meV_per_atom": 42, "magnetic_order": "antiferromagnetic", "kind_of_order_is_decided_in_this_method": false}, "notes_on_the_results": {"notes": ["Within 1.5 eV of the Fermi level the density of states, per eV and atom and averaged over about 0.1 eV, is highest (1.74) at +1.10 eV. Within 1.5 eV of the Fermi level it is lowest (0.48) at −0.05 eV.", "The remaining notes are on the crystal's structure and ground state.", "The crystal's relaxation moved far from the starting structure.", "The magnetic order is undecided, since the lowest states are too close to rank with confidence."]}, "run_times": {"this_property": ["Our DFT code, r²SCAN single point with density of states (20 atoms, 12×12×12 k-mesh, 22×22×22 k-mesh for the density of states, spin-polarised): 20 min on 32 vCPUs (Intel Xeon)."]}}